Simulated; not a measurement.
{"material": "amorphous As₁₅Sb₆S₆₂Se₁₇", "family": "infrared chalcogenide glasses", "design": {"base": "S", "second": "Sb", "second_percent": 6, "third": "Se", "third_percent": 17, "fourth": "As", "fourth_percent": 15}, "nominal_atomic_percent": {"As": 15.0, "S": 62.0, "Sb": 6.0, "Se": 17.0}, "method": "A learned potential (a NEP) cooled 6 melts of about 100 atoms (starting temperature 1200 K) at 0.7 K/ps, under 0.3 GPa, and another, PET-MAD, annealed them. r²SCAN+rVV10 then relaxed each glass's atoms and volume at 0 K. The melts were cooled under a load, which was chosen to bring six trial glasses near their measured densities. So fast a quench leaves more disorder than a real glass has, and the composition may really crystallise or unmix. VASP then calculated the cells in r²SCAN+rVV10 at one k-point, without spin. A cell counts as relaxed if no force is over 0.15 eV/Å. A learned potential proposes how the ions follow a strain or a field, and directions in which it slides are pinned. That can leave one cell's modulus a fifth too high. The moduli are Voigt's averages, an upper bound. Neighbours are counted within 0.4 Å of the sum of their covalent radii but not across four-membered rings, and their means are over the atoms. The mean bond length averages each kind of bond's median. The formation energy is from the elements' crystals and molecules, whose runs had their own cutoff and k-meshes, with no correction. The electrons' responses are plain r²SCAN's. The spectrum is of independent electrons on a finer mesh, with the empty bands raised by HSE06's shift. Tauc's line is fitted where α is 100,000 to 400,000 per cm. The index is at 1550 nm, from that spectrum alone. The index leaves out the defects' absorption, below the Tauc gap or under 0.25 eV in r²SCAN. A nearly gapless cell's index can be a fifth from the others'.", "check_against_measurements": {"summary": "Against measurements on chalcogenide films and glasses, this method's mean error, and its root-mean-square error in a change, were: density 3% low and 4% (32 cases, and 1 with no value); Young's modulus 14% low and 20% (32 cases); index 7% high and 11% (18 cases); dielectric constant κ 4% high and 24% (8 cases, and 2 with no value); Tauc gap 22% low and 29% (27 cases). Over amorphous materials of all sorts, they were 1% high and 2% for 50 bond lengths, and 1% high and 13% for 53 coordination numbers. Between like materials the Tauc gap did no better than predicting no change. There were too few cases to judge dielectric constant κ. No formation energy or thermal conductivity was compared.", "properties": {"density": {"bar": "met", "least_change_taken_as_resolved": "10%"}, "Young's modulus": {"bar": "missed, with an error in a change of 20%, against a bar of 13% and 44% for predicting no change", "least_change_taken_as_resolved": "22%"}, "refractive index": {"bar": "missed, with an error in a change of 11%, against a bar of 3.5% and 22% for predicting no change", "least_change_taken_as_resolved": "13%"}, "mean bond length": {"bar": "missed, with an error in a change of 2.7% among films, against a bar of 2% and 22% for predicting no change", "least_change_taken_as_resolved": "4%"}, "mean coordination number": {"bar": "missed, with an error in a change of 13% (15% among films), against a bar of 10% and 69% for predicting no change", "least_change_taken_as_resolved": "17%"}}, "failed": {"Tauc gap, between like materials": "an error in a change of 29%, against a bar of 9% and 24% for predicting no change"}}, "remarks": ["Tauc's line is fitted to the cells' mean r²SCAN spectrum of independent electrons, raised by that much, where α is 100,000 to 400,000 cm⁻¹."], "density_g_per_cm3": {"mean": 3.133, "standard_error": 0.025, "cells": 6}, "youngs_modulus_gpa": {"mean": 13.035, "standard_error": 0.809, "cells": 6}, "refractive_index": {"mean": 2.47, "standard_error": 0.032, "cells": 4}, "static_dielectric_constant": {"mean": 9.825, "standard_error": 1.607, "cells": 2}, "tauc_gap_ev": {"mean": 1.794, "standard_error": 0.093, "cells": 4}, "mean_coordination": {"mean": 2.22, "standard_error": 0.01, "cells": 6}, "mean_bond_length_angstrom": {"mean": 2.272, "standard_error": 0.003, "cells": 6}, "formation_energy_ev_per_atom": {"mean": 0.014, "standard_error": 0.003, "cells": 6}, "reuss_lower_bound_on_youngs_modulus_gpa": 11.43, "neighbours": {"As": {"S": {"number": 2.378, "median_distance_angstrom": 2.286}, "Se": {"number": 0.611, "median_distance_angstrom": 2.426}}, "S": {"As": {"number": 0.575, "median_distance_angstrom": 2.286}, "S": {"number": 0.839, "median_distance_angstrom": 2.046}, "Sb": {"number": 0.272, "median_distance_angstrom": 2.497}, "Se": {"number": 0.296, "median_distance_angstrom": 2.213}}, "Sb": {"S": {"number": 2.806, "median_distance_angstrom": 2.497}, "Se": {"number": 0.528, "median_distance_angstrom": 2.625}}, "Se": {"As": {"number": 0.539, "median_distance_angstrom": 2.426}, "S": {"number": 1.078, "median_distance_angstrom": 2.213}, "Sb": {"number": 0.186, "median_distance_angstrom": 2.625}, "Se": {"number": 0.216, "median_distance_angstrom": 2.356}}}, "spectrum": {"note": "Near and below the gap it includes the defect states that so fast a quench leaves.", "photon_energy_ev": [0.8, 1.3, 1.8, 2.3, 2.8, 3.3, 3.8, 4.3, 4.8], "epsilon_2": [4.297, 0.898, 0.587, 1.196, 3.134, 4.993, 6.398, 7.238, 7.255]}, "notes_on_the_results": {"remarks": ["Cell 2 gave no response to a field. Its gap in r²SCAN is under 0.25 eV, which is too narrow for a finite field.", "Cell 4 gave no response to a field. Its gap in r²SCAN is under 0.25 eV, which is too narrow for a finite field.", "HSE06's highest filled and lowest empty levels at Γ, which may be a defect's, lie 1.00, 0.44, 1.71, 0.24 eV apart in the cells. It puts the six levels on each side of the gap 0.54 eV further apart, on average, than r²SCAN does.", "The cells' own indices are 2.554, 2.410, 2.432, 2.482, and those cells' mean density is 3.147 g/cm³."]}, "run_times": ["melt and quench on a learned NEP in LAMMPS, and an anneal on PET-MAD-S 1.6, 6 runs (98 to 102 atoms): 876 to 1,214 s each on 4 vCPUs (AMD EPYC, Intel Xeon).", "r²SCAN+rVV10 relaxation in VASP, 6 runs (98 to 102 atoms): 852 to 2,807 s each on 16 vCPUs (AMD EPYC).", "r²SCAN response to a field in VASP, 2 runs (98 atoms): 1,120 to 3,009 s each on 16 vCPUs (AMD EPYC, Intel Xeon).", "r²SCAN+rVV10 force constants in VASP, 2 runs (98 atoms): 555 to 764 s each on 16 vCPUs (AMD EPYC).", "r²SCAN+rVV10 elastic constants in VASP, 6 runs (98 to 102 atoms): 629 to 1,572 s each on 16 vCPUs (AMD EPYC, Intel Xeon).", "HSE06 levels in VASP, 4 runs (98 to 102 atoms): 156 to 414 s each on 16 vCPUs (AMD EPYC, Intel Xeon).", "r²SCAN optical spectrum in VASP, 4 runs (98 to 102 atoms): 546 to 1,190 s each on 16 vCPUs (AMD EPYC, Intel Xeon).", "r²SCAN response to a field in VASP, with no result, 2 runs: 91 to 102 s each on 16 vCPUs (AMD EPYC, Intel Xeon)."]}